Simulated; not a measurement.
{"subject": "Diffusion of Zr in place of Si, with one Si vacancy, along the (211) twin boundary of MoSi2 (C11b)", "series": ["Vacancies, alone or with a guest, diffusing along the (211) twin boundary of MoSi2 (C11b), in which the moving element changes", "Diffusion of Zr in place of Si, with one Si vacancy, along grain boundaries of MoSi2 (C11b), in which the boundary changes"], "method": "Plane-wave PAW r²SCAN, at a cutoff of 450 eV, with no spin–orbit coupling, zero-point energy, tunnelling or entropy. The periodic cell has 162 sites and one defect, 8.4 Å from its images. Its size is fixed, as are the atoms at its second boundary, 12.9 Å away. The perfect crystal's cell has 81 sites, and meshes that are about as dense. The perfect crystal's lowest form was also relaxed in r²SCAN in a cell of 432 sites. That changes its lowest energy by -0.50 eV in r²SCAN, -0.40 eV in PBEsol and -0.43 eV in RPBE, and the segregation energies count from there. The perfect crystal's barriers are still the smaller cell's. A learned potential proposed the defect's forms and the hops between them, some of several atoms at once, within about 4.5 Å of the boundary. An optimiser of ours then relaxed on r²SCAN's forces the forms that might be lowest, and the forms and saddles of the lowest routes, aiming at 0.03 eV/Å, on 4 k-points and with a Gaussian smearing of 0.25 eV. Those runs had no spin. It passed by those of the host's hops that the potential, corrected by the case's DFT results, put about 0.3 eV or more under their route's top. Hops in which atoms pass from site to site in a ring round the cell, or that take an antisite about half its width from the rest of the defect, were left out. Each relaxed hop was traced from end to end, in steps that move no atom by more than about 1 Å, so a short one may have no points but its ends and its top. No frequencies were calculated. Each energy is a single point on 27 k-points, with a search for lower electronic states, extrapolated from a smearing of 0.15 eV. There the program solves a few k-points and interpolates to the rest, and the search's trials take a coarser mesh. The other methods are such single points on r²SCAN's deciding structures, on 27 k-points, scaled to their own volume of MoSi2: PBEsol (300 eV, lengths × 0.9978) and RPBE (300 eV, lengths × 1.0101). Lengths, charges and moments are r²SCAN's. A route is a chain of hops that carries Zr on without end, at least partly along the named direction, and its migration barrier is its highest point over that defect's lowest form. A guest and its vacancy or extra atom travel together, within about half the cell's width, so routes on which they part are left out. Of the host's atoms only Si was sent from site to site, so forms and routes with antisites weren't sought, though any that turned up count. They could raise or lower the barrier. Each migration barrier counts from the lowest state in its own cell, so where the boundary binds the mover it can have a higher one than the crystal and still carry more.", "known_errors": "In random cases without a gap, a second search, twice as hard and on another potential, changed the easiest direction's value by 0.03 eV on average (2% of the mean value), and by over 0.1 eV in 4 of 32, and the other direction's by 0.02 eV on average (1% of the mean value), and by over 0.1 eV in 3 of 32. In tests, mostly of metals' grain boundaries, a new search in a cell of about twice the area changed the easiest direction's value by 0.15 eV on average (8% of the mean value), and by over 0.1 eV in 7 of 12, and the other direction's by 0.13 eV on average (6% of the mean value), and by over 0.1 eV in 3 of 11. One ordered boundary or interface at 0 K isn't a real one, which is more disordered and has many routes. In MoSi2 and WSi2 a defect's energy can converge slowly with the cell's size. So a weak binding's sign may differ at a lower coverage. ", "lab_check": "Too few measurements could be compared to pass or fail our migration barriers in conducting compounds. The mean error of r²SCAN was 1.56 eV for 3 loosely measured activation energies of guests in films of TiN (205% of their size, with all of ours too high). Such measurements disagree widely, and a film may have open gaps between its grains.", "clean_boundary": {"method": "r²SCAN", "crystal": "C11b", "disorientation_deg": 42.11, "energy_J_m2": 1.551, "excess_volume_A": 0.22, "work_of_separation_J_m2": 3.24, "roomiest_hole_radius_A": 2.23, "roomiest_hole_radius_in_the_bulk_A": 1.73, "repeat_in_coincidence_cells": 1, "found_by": "A search of 886 trials on interatomic potentials, ranked by the learned PET-MAD, varied the grains' slide, the boundary's number of atoms and its repeat, at the crystal's composition. r²SCAN relaxed the lowest candidates, and this is the lowest of those that ended soundly, or the simplest that ties with it."}, "in_the_perfect_crystal": [{"defect": "Zr in place of Si, with one Si vacancy", "searched": {"PET-MAD": {"starts": 42, "forms": 11, "paths": 28}, "r²SCAN": {"forms": 2, "paths": 2}}, "forms": [{"form": "A", "Zr": {"neighbours_A": {"Mo": [2.54, 2.57, 2.89, 2.89, 3.3], "Si": [2.66, 2.66, 2.79, 2.79, 2.91, 3.03]}, "next_atom_beyond_those_A": 3.64, "Voronoi_volume_A3": 17.0, "from_the_nearest_Si_site_A": 0.69, "Bader_charge_e": 1.38}, "emptiest_Si_site_before_it_was_emptied": {"neighbours_A": {"Si": [2.58, 2.63, 2.63, 2.63, 2.63, 3.2, 3.2, 3.2, 3.2], "Mo": [2.6, 2.6, 2.6, 2.6, 2.62]}, "next_atom_beyond_those_A": 4.11, "Voronoi_volume_A3": 13.4}, "nearest_atom_to_that_site_now_A": 1.94, "Zr_to_that_A": 1.94, "over_the_lowest_form_eV": {"r²SCAN": 0.0}}, {"form": "B", "Zr": {"neighbours_A": {"Mo": [2.64, 2.73, 2.73, 2.74, 2.75], "Si": [2.69, 2.69, 2.71, 2.71, 2.71, 3.18, 3.18, 3.26]}, "next_atom_beyond_those_A": 4.08, "Voronoi_volume_A3": 14.9, "from_the_nearest_Si_site_A": 0.11, "Bader_charge_e": 1.33}, "emptiest_Si_site_before_it_was_emptied": {"neighbours_A": {"Si": [2.58, 2.63, 2.63, 2.63, 2.63, 3.2, 3.2, 3.2, 3.2], "Mo": [2.6, 2.6, 2.6, 2.6, 2.62]}, "next_atom_beyond_those_A": 4.11, "Voronoi_volume_A3": 13.4}, "nearest_atom_to_that_site_now_A": 2.47, "Zr_to_that_A": 3.18, "over_the_lowest_form_eV": {"r²SCAN": 1.24}}], "main_hops": [{"hop": 1, "between_forms": ["A", "B"], "atoms_that_move_A": [["Si", 2.52]], "Si_at_the_top": {"neighbours_A": {"Si": [2.38, 2.53, 2.97], "Mo": [2.4, 2.51, 2.62], "Zr": [2.74]}, "next_atom_beyond_those_A": 3.02, "Voronoi_volume_A3": 16.2, "Bader_charge_e": -0.13}, "top_over_its_two_ends_eV": {"r²SCAN": [1.46, 0.22]}, "top_over_the_lowest_form_eV": {"r²SCAN": 1.46}}], "lowest_route_in_any_direction": {"hops_in_a_repeat": 10, "repeat_A": 4.53, "highest_hop": 1, "migration_barrier_eV": {"r²SCAN": 1.46, "PBEsol": 1.46, "RPBE": 1.38}}}], "at_the_boundary": [{"defect": "Zr in place of Si, with one Si vacancy", "searched": {"PET-MAD": {"starts": 169, "forms": 134, "paths": 107}, "r²SCAN": {"forms": 5, "paths": 4}}, "forms": [{"form": "A", "Zr": {"height_A": 0.02, "neighbours_A": {"Si": [2.66, 2.66, 2.79, 2.8, 2.81], "Mo": [2.88, 2.91, 2.95, 2.96, 2.97]}, "next_atom_beyond_those_A": 3.45, "Voronoi_volume_A3": 18.2, "from_the_nearest_Si_site_A": 1.29, "Bader_charge_e": 1.46}, "emptiest_Si_site_before_it_was_emptied": {"height_A": 1.23, "neighbours_A": {"Si": [2.45, 2.5, 2.61, 2.68, 2.73], "Mo": [2.47, 2.61, 2.61, 2.67]}, "next_atom_beyond_those_A": 3.04, "Voronoi_volume_A3": 13.9}, "nearest_atom_to_that_site_now_A": 1.33, "Zr_to_that_A": 1.33, "over_the_lowest_form_eV": {"r²SCAN": 0.0}}, {"form": "B", "Zr": {"height_A": 0.19, "neighbours_A": {"Si": [2.66, 2.69, 2.77, 2.81, 3.04, 3.29], "Mo": [2.7, 2.77, 2.8, 2.86, 3.03]}, "next_atom_beyond_those_A": 3.36, "Voronoi_volume_A3": 17.1, "from_the_nearest_Si_site_A": 0.21, "Bader_charge_e": 1.38}, "emptiest_Si_site_before_it_was_emptied": {"height_A": 1.23, "neighbours_A": {"Si": [2.45, 2.5, 2.61, 2.68, 2.73], "Mo": [2.47, 2.61, 2.61, 2.67]}, "next_atom_beyond_those_A": 3.04, "Voronoi_volume_A3": 13.9}, "nearest_atom_to_that_site_now_A": 2.29, "Zr_to_that_A": 2.59, "over_the_lowest_form_eV": {"r²SCAN": 1.02}}, {"form": "C", "Zr": {"height_A": 1.03, "neighbours_A": {"Si": [2.49, 2.7, 2.75, 2.78, 3.16, 3.17, 3.17], "Mo": [2.71, 2.71, 2.75, 2.8]}, "next_atom_beyond_those_A": 3.63, "Voronoi_volume_A3": 17.4, "from_the_nearest_Si_site_A": 0.23, "Bader_charge_e": 1.29}, "emptiest_Si_site_before_it_was_emptied": {"height_A": 0.0, "neighbours_A": {"Si": [2.55, 2.68, 2.68, 2.73, 2.73], "Mo": [2.62, 2.62, 2.68, 2.77]}, "next_atom_beyond_those_A": 3.2, "Voronoi_volume_A3": 15.3}, "nearest_atom_to_that_site_now_A": 2.34, "Zr_to_that_A": 2.6, "over_the_lowest_form_eV": {"r²SCAN": 2.66}}], "main_hops": [{"hop": 1, "between_forms": ["C", "B"], "atoms_that_move_A": [["Zr", 2.48]], "Zr_at_the_top": {"height_A": 0.79, "neighbours_A": {"Si": [2.52], "Mo": [2.52, 2.59, 2.59]}, "next_atom_beyond_those_A": 3.16, "Voronoi_volume_A3": 19.2, "Bader_charge_e": 1.22}, "top_over_its_two_ends_eV": {"r²SCAN": [1.09, 2.74]}, "top_over_the_lowest_form_eV": {"r²SCAN": 3.76}}], "lowest_route_along_[1-20]": {"hops_in_a_repeat": 10, "repeat_A": {"[1-20]": 2.15, "[21-5]": 3.97}, "highest_hop": 1, "migration_barrier_eV": {"r²SCAN": 3.76, "PBEsol": 3.64, "RPBE": 3.5}}, "lowest_route_along_[21-5]": {"hops_in_a_repeat": 10, "repeat_A": {"[1-20]": 2.15, "[21-5]": 3.97}, "highest_hop": 1, "migration_barrier_eV": {"r²SCAN": 3.76, "PBEsol": 3.64, "RPBE": 3.5}}}], "result": {"in the perfect crystal": {"migration_barrier_eV": {"r²SCAN": 1.46, "PBEsol": 1.46, "RPBE": 1.38}}, "along [1-20]": {"migration_barrier_eV": {"r²SCAN": 3.76, "PBEsol": 3.64, "RPBE": 3.5}}, "along [21-5]": {"migration_barrier_eV": {"r²SCAN": 3.76, "PBEsol": 3.64, "RPBE": 3.5}}, "segregation_energy_eV_negative_if_bound": {"r²SCAN": -2.9, "PBEsol": -2.84, "RPBE": -2.61}, "easiest_direction_less_the_perfect_crystal_eV": {"r²SCAN": 2.3, "PBEsol": 2.18, "RPBE": 2.12}, "agreement": "The methods agree on the sign. In r²SCAN, PBEsol and RPBE the migration barrier is higher along the boundary. They span 0.18 eV, or 8% of the largest.", "log10_rates": {"about": "The common logarithm of (kT/h) exp(−E/kT), per second, with that migration barrier as E. The prefactor is assumed, and entropies and correlation are left out, so it may be off by a few powers of ten. It's for a defect that is already there.", "at_100_C": {"easiest direction": {"r²SCAN": -37.9, "PBEsol": -36.3, "RPBE": -34.4, "spread": 3.5}, "perfect crystal": {"r²SCAN": -6.8, "PBEsol": -6.8, "RPBE": -5.7, "spread": 1.1}}, "at_400_C": {"easiest direction": {"r²SCAN": -15.0, "PBEsol": -14.1, "RPBE": -13.1, "spread": 1.9}, "perfect crystal": {"r²SCAN": 2.2, "PBEsol": 2.2, "RPBE": 2.8, "spread": 0.6}}}}, "structures": {"of": "Zr in place of Si, with one Si vacancy, at the boundary, relaxed in r²SCAN", "cell_A": [[9.3072, 3.9741, 0.0], [-2.8638, 7.9482, 0.0], [0.0, 0.0, 25.7905]], "boundary_at_z_A": 12.9, "symbols": "Mo Mo Mo Mo Mo Mo Mo Mo Mo Si Si Si Si Si Si Si Si Si Si Si Si Si Si Si Si Si Si Mo Mo Mo Mo Mo Mo Mo Mo Mo Mo Mo Mo Mo Mo Mo Mo Mo Mo Mo Mo Mo Mo Mo Mo Mo Mo Mo Mo Mo Mo Mo Mo Mo Mo Mo Mo Mo Mo Mo Mo Mo Mo Mo Mo Mo Si Si Si Si Si Si Si Si Si Si Si Si Si Si Si Si Si Si Si Si Si Si Si Si Si Si Si Si Si Si Si Si Si Si Si Si Si Si Si Si Si Si Si Si Si Si Si Si Si Si Si Si Si Si Si Si Si Si Si Si Si Si Si Si Si Si Si Si Si Si Si Si Si Si Si Si Si Si Si Si Si Si Si Si Si Si Si Si Zr", "lowest_form_A": [[2.23, -1.09, 0.0], [6.46, -0.9, 1.56], [6.46, -0.9, 24.23], [4.38, 2.89, 0.0], [8.61, 3.08, 1.56], [8.61, 3.08, 24.23], [6.52, 6.86, 0.0], [10.75, 7.05, 1.56], [10.75, 7.05, 24.23], [2.42, 1.41, 0.0], [4.62, 0.12, 0.0], [4.27, -2.28, 1.23], [1.44, 0.48, 1.99], [1.44, 0.48, 23.8], [4.27, -2.28, 24.56], [4.56, 5.38, 0.0], [6.77, 4.1, 0.0], [6.42, 1.69, 1.23], [3.59, 4.45, 1.99], [3.59, 4.45, 23.8], [6.42, 1.69, 24.56], [6.71, 9.36, 0.0], [8.92, 8.07, 0.0], [8.56, 5.66, 1.23], [5.74, 8.43, 1.99], [5.74, 8.43, 23.8], [8.56, 5.66, 24.56], [3.58, -0.65, 2.94], [0.72, -0.4, 4.33], [5.02, -0.13, 5.76], [2.15, 0.13, 7.14], [6.46, 0.4, 8.57], [3.59, 0.63, 9.96], [0.64, 0.83, 11.34], [5.08, 1.06, 12.91], [0.64, 0.83, 14.45], [3.59, 0.63, 15.85], [6.46, 0.39, 17.23], [2.14, 0.12, 18.65], [5.02, -0.13, 20.04], [0.72, -0.4, 21.46], [3.57, -0.65, 22.85], [5.72, 3.32, 2.94], [2.87, 3.58, 4.33], [7.17, 3.84, 5.75], [4.3, 4.1, 7.15], [8.6, 4.36, 8.54], [5.76, 4.62, 9.93], [2.87, 4.93, 11.33], [7.07, 5.04, 12.9], [2.85, 4.93, 14.48], [5.74, 4.61, 15.81], [8.59, 4.36, 17.24], [4.3, 4.1, 18.63], [7.16, 3.84, 20.04], [2.87, 3.58, 21.46], [5.72, 3.32, 22.85], [7.87, 7.3, 2.94], [5.02, 7.55, 4.33], [9.32, 7.82, 5.74], [6.46, 8.07, 7.14], [10.75, 8.34, 8.55], [7.92, 8.58, 9.95], [5.05, 8.82, 11.32], [9.26, 9.04, 12.9], [5.04, 8.83, 14.46], [7.91, 8.57, 15.85], [10.74, 8.34, 17.24], [6.45, 8.07, 18.65], [9.31, 7.82, 20.05], [5.02, 7.55, 21.46], [7.87, 7.3, 22.85], [3.62, 1.92, 2.46], [5.71, 0.74, 3.43], [5.74, -1.79, 3.86], [2.86, 1.02, 4.84], [2.88, -1.52, 5.26], [5.02, -2.7, 6.23], [2.16, 2.71, 6.71], [4.29, 1.54, 7.69], [4.3, -1.0, 8.12], [1.46, 1.78, 9.1], [1.47, -0.75, 9.49], [3.58, -1.91, 10.46], [5.75, -0.47, 10.91], [4.78, -1.38, 12.9], [2.64, -0.13, 12.88], [3.54, 3.19, 16.17], [5.74, -0.46, 14.89], [3.56, -1.91, 15.34], [1.46, -0.74, 16.3], [1.44, 1.77, 16.69], [4.3, -1.0, 17.67], [4.29, 1.53, 18.11], [2.15, 2.7, 19.08], [5.01, -2.7, 19.56], [2.88, -1.52, 20.53], [2.86, 1.02, 20.95], [5.74, -1.79, 21.94], [5.71, 0.74, 22.36], [3.62, 1.92, 23.34], [5.76, 5.89, 2.46], [7.86, 4.71, 3.43], [7.89, 2.18, 3.85], [5.01, 4.99, 4.85], [5.02, 2.45, 5.27], [7.17, 1.27, 6.23], [4.3, 6.68, 6.7], [6.45, 5.49, 7.64], [6.45, 2.95, 8.09], [3.59, 5.75, 9.04], [3.56, 3.19, 9.66], [5.64, 2.06, 10.52], [7.88, 3.48, 10.88], [5.06, 6.24, 11.66], [6.99, 2.55, 12.88], [4.83, 3.78, 13.18], [5.04, 6.28, 14.12], [7.89, 3.47, 14.9], [5.64, 2.05, 15.27], [3.58, 5.75, 16.76], [6.44, 2.95, 17.69], [6.44, 5.49, 18.15], [4.3, 6.68, 19.1], [7.16, 1.27, 19.56], [5.02, 2.45, 20.52], [5.0, 4.99, 20.94], [7.88, 2.18, 21.94], [7.85, 4.71, 22.36], [5.76, 5.89, 23.34], [7.91, 9.87, 2.45], [10.01, 8.69, 3.43], [10.04, 6.16, 3.85], [7.16, 8.96, 4.84], [7.18, 6.42, 5.26], [9.32, 5.24, 6.22], [6.46, 10.65, 6.69], [8.6, 9.47, 7.65], [8.62, 6.92, 8.07], [5.74, 9.73, 9.05], [5.78, 7.2, 9.48], [7.86, 6.02, 10.44], [10.1, 7.44, 10.87], [7.22, 10.22, 11.65], [9.0, 6.54, 12.89], [6.85, 7.81, 12.89], [7.22, 10.22, 14.13], [10.1, 7.44, 14.91], [7.86, 6.01, 15.34], [5.77, 7.2, 16.31], [5.74, 9.73, 16.74], [8.61, 6.92, 17.72], [8.6, 9.47, 18.14], [6.45, 10.65, 19.1], [9.31, 5.24, 19.57], [7.17, 6.42, 20.53], [7.16, 8.96, 20.96], [10.04, 6.16, 21.94], [10.0, 8.69, 22.36], [7.91, 9.87, 23.34], [2.49, 2.53, 12.88]], "top_of_the_easiest_route_A": [[2.23, -1.09, 0.0], [6.46, -0.9, 1.56], [6.46, -0.9, 24.23], [4.38, 2.89, 0.0], [8.61, 3.08, 1.56], [8.61, 3.08, 24.23], [6.52, 6.86, 0.0], [10.75, 7.05, 1.56], [10.75, 7.05, 24.23], [2.42, 1.41, 0.0], [4.62, 0.12, 0.0], [4.27, -2.28, 1.23], [1.44, 0.48, 1.99], [1.44, 0.48, 23.8], [4.27, -2.28, 24.56], [4.56, 5.38, 0.0], [6.77, 4.1, 0.0], [6.42, 1.69, 1.23], [3.59, 4.45, 1.99], [3.59, 4.45, 23.8], [6.42, 1.69, 24.56], [6.71, 9.36, 0.0], [8.92, 8.07, 0.0], [8.56, 5.66, 1.23], [5.74, 8.43, 1.99], [5.74, 8.43, 23.8], [8.56, 5.66, 24.56], [3.56, -0.66, 2.93], [0.7, -0.41, 4.31], [4.99, -0.15, 5.72], [2.1, 0.1, 7.1], [6.42, 0.36, 8.54], [3.58, 0.55, 9.74], [0.42, 0.84, 11.24], [5.17, 1.11, 13.03], [0.69, 0.96, 14.48], [3.64, 0.66, 15.91], [6.5, 0.41, 17.25], [2.18, 0.15, 18.67], [5.05, -0.12, 20.06], [0.74, -0.38, 21.47], [3.59, -0.64, 22.86], [5.71, 3.32, 2.93], [2.85, 3.56, 4.31], [7.13, 3.82, 5.73], [4.26, 4.08, 7.13], [8.54, 4.33, 8.5], [5.67, 4.58, 9.95], [2.81, 4.85, 11.36], [7.06, 5.07, 12.89], [2.9, 4.88, 14.47], [5.79, 4.65, 15.88], [8.64, 4.39, 17.26], [4.34, 4.12, 18.68], [7.19, 3.86, 20.06], [2.89, 3.59, 21.48], [5.74, 3.33, 22.86], [7.86, 7.29, 2.93], [5.0, 7.54, 4.32], [9.28, 7.8, 5.73], [6.41, 8.05, 7.12], [10.7, 8.3, 8.53], [7.83, 8.56, 9.94], [4.98, 8.81, 11.32], [9.23, 8.99, 12.88], [5.1, 8.86, 14.47], [7.93, 8.63, 15.86], [10.79, 8.37, 17.26], [6.48, 8.1, 18.66], [9.34, 7.84, 20.06], [5.04, 7.57, 21.47], [7.88, 7.31, 22.86], [3.61, 1.91, 2.44], [5.7, 0.73, 3.42], [5.72, -1.8, 3.84], [2.84, 1.0, 4.82], [2.85, -1.54, 5.24], [4.99, -2.74, 6.2], [2.12, 2.68, 6.68], [4.27, 1.52, 7.57], [4.28, -1.08, 8.03], [1.39, 1.75, 9.03], [1.4, -0.77, 9.46], [3.5, -1.94, 10.48], [5.69, -0.51, 10.93], [4.61, -1.34, 12.93], [2.98, 2.37, 14.32], [5.8, -0.48, 14.89], [3.59, -1.89, 15.29], [1.51, -0.7, 16.3], [1.47, 1.82, 16.76], [4.35, -1.0, 17.73], [4.34, 1.54, 18.18], [2.18, 2.73, 19.11], [5.04, -2.69, 19.59], [2.9, -1.51, 20.54], [2.88, 1.03, 20.97], [5.75, -1.78, 21.95], [5.72, 0.75, 22.37], [3.63, 1.92, 23.35], [5.76, 5.89, 2.45], [7.84, 4.71, 3.42], [7.87, 2.17, 3.84], [4.98, 4.98, 4.84], [5.0, 2.44, 5.24], [7.13, 1.25, 6.21], [4.26, 6.65, 6.68], [6.4, 5.47, 7.63], [6.4, 2.92, 8.08], [3.52, 5.71, 9.06], [3.5, 3.14, 9.61], [5.59, 1.99, 10.49], [7.76, 3.43, 10.84], [5.0, 6.22, 11.67], [7.02, 2.59, 12.92], [4.66, 3.72, 12.77], [5.11, 6.26, 14.13], [7.93, 3.52, 14.9], [5.76, 2.08, 15.36], [3.67, 3.28, 16.39], [3.62, 5.79, 16.75], [6.5, 2.97, 17.73], [6.48, 5.52, 18.16], [4.34, 6.7, 19.12], [7.2, 1.28, 19.58], [5.05, 2.46, 20.55], [5.03, 5.01, 20.98], [7.9, 2.19, 21.95], [7.87, 4.72, 22.37], [5.78, 5.9, 23.35], [7.9, 9.86, 2.44], [9.99, 8.68, 3.42], [10.02, 6.15, 3.84], [7.13, 8.95, 4.82], [7.15, 6.4, 5.25], [9.28, 5.22, 6.2], [6.41, 10.63, 6.67], [8.56, 9.44, 7.63], [8.56, 6.9, 8.07], [5.69, 9.7, 9.03], [5.69, 7.18, 9.46], [7.75, 6.02, 10.41], [10.07, 7.4, 10.89], [7.18, 10.25, 11.66], [9.07, 6.53, 12.88], [6.88, 7.81, 12.83], [7.32, 10.32, 14.09], [10.04, 7.5, 14.88], [7.9, 6.05, 15.34], [5.81, 7.23, 16.32], [5.78, 9.76, 16.75], [8.64, 6.96, 17.72], [8.63, 9.5, 18.15], [6.48, 10.67, 19.11], [9.34, 5.26, 19.58], [7.2, 6.44, 20.54], [7.18, 8.98, 20.97], [10.05, 6.17, 21.94], [10.02, 8.7, 22.37], [7.92, 9.87, 23.35], [2.76, 1.21, 12.1]]}, "run_times": ["search for forms and paths on the learned potential PET-MAD (161 atoms): 1,944 s on 16 vCPUs (AMD EPYC).", "force constants on the learned potential PET-MAD, from which DFT's optimiser starts, 3 runs (161 atoms): 46 to 121 s each on 8 vCPUs (Intel Xeon).", "r²SCAN relaxations of forms, paths and saddles in the DFT code, 4 runs (161 atoms): 19 to 83 s each on one H100.", "search for forms and paths on the learned potential PET-MAD, 9 runs (80 to 161 atoms): 3 to 341 s each on 8 vCPUs (AMD EPYC, Intel Xeon).", "r²SCAN single point, with a search for lower electronic states, in the DFT code, 6 runs (161 to 432 atoms): 33 to 69 s each on one H100.", "PBEsol stresses of the perfect crystal, for its lattice, in the DFT code (3 atoms): 20 s on 16 vCPUs (AMD EPYC).", "PBEsol single point, with a search for lower electronic states, in the DFT code, 4 runs (161 to 432 atoms): 17 to 35 s each on one H100.", "RPBE stresses of the perfect crystal, for its lattice, in the DFT code (3 atoms): 19 s on 16 vCPUs (AMD EPYC).", "RPBE single point, with a search for lower electronic states, in the DFT code, 4 runs (161 to 432 atoms): 19 to 32 s each on one H100.", "r²SCAN single point, with a search for lower electronic states, in the DFT code (162 atoms): 27 s on one H200.", "PBEsol single point, with a search for lower electronic states, in the DFT code (162 atoms): 14 s on one H200.", "RPBE single point, with a search for lower electronic states, in the DFT code (162 atoms): 22 s on one H200.", "r²SCAN relaxations of forms, paths and saddles in the DFT code, 4 runs (80 atoms): 230 to 629 s each on 8 vCPUs (AMD EPYC 9755).", "r²SCAN single point, with a search for lower electronic states, in the DFT code, 5 runs (80 to 81 atoms): 231 to 699 s each on 8 vCPUs (AMD EPYC, AMD EPYC 9755).", "PBEsol single point, with a search for lower electronic states, in the DFT code, 4 runs (80 to 81 atoms): 78 to 179 s each on 8 vCPUs (AMD EPYC, AMD EPYC 9755).", "RPBE single point, with a search for lower electronic states, in the DFT code, 4 runs (80 to 81 atoms): 99 to 149 s each on 8 vCPUs (AMD EPYC, AMD EPYC 9755).", "r²SCAN relaxation (80 atoms): 82 s on 8 vCPUs (AMD EPYC 9755).", "rev-vdW-DF2 stresses of the perfect crystal, for its lattice, in the DFT code (3 atoms): 36 s on 16 vCPUs (Intel Xeon).", "rev-vdW-DF2 single point, with a search for lower electronic states, in the DFT code, 2 runs (80 to 81 atoms): 112 to 227 s each on 8 vCPUs (AMD EPYC, AMD EPYC 9755).", "r²SCAN relaxation (431 atoms): 19 s on one H100.", "rev-vdW-DF2 single point, with a search for lower electronic states, in the DFT code, 2 runs (431 to 432 atoms): 30 to 34 s each on one H100."]}